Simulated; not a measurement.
{"reaction": "TeHCl → TeCl + H", "what": "Loss of H from chlorohydridotellurium as a radical, in the gas", "about": "Each species is calculated as one uncharged molecule in vacuum, in its lowest form found, whatever its form in a real solid, liquid or vapour. Molecules are chosen to fill series, and some have never been made.", "series": ["Loss of H from MHCl as a radical, in the gas", "Loss of X from TeClX as a radical, in the gas", "Loss of H from TeHZ as a radical, in the gas"], "method": {"program": "The DFT code, in Gaussian basis sets, with all electrons and scalar relativity (X2C).", "structures": "Shapes, conformers and spins were searched with the learned potential OrbMol-v2. The lowest few of each spin were then relaxed in PBE0-D3(BJ), which also gave the harmonic vibrations. That used x2c-TZVPPall on C and H, and the energies' basis on other atoms.", "energies": "Single points on those structures, each with a search for lower electronic states, in x2c-TZVPPall (quadruple zeta from K on) with added diffuse functions, and with no counterpoise correction. Open shells are unrestricted, and so is a singlet where that lowers it. Each species has the spin that is lowest in ωB97M-V, which is the main method. ωB97M(2) is a double hybrid.", "CCSD(T)": "On restricted Hartree–Fock orbitals, in x2c-TZVPPall, plus MP2's change on going to x2c-QZVPPall with added diffuse functions. Hf to Hg instead have cc-pwCVTZ-PP and cc-pwCVQZ-PP, with core potentials. The valence is correlated, with any shells just under it, and the rest is frozen. It isn't extrapolated to a complete basis.", "thermal_terms": "An ideal gas at 1 bar, of rigid rotors with PBE0-D3(BJ)'s unscaled harmonic vibrations. The entropy of modes under about 100 cm⁻¹ is damped by Grimme's formula. Only one conformer counts, so entropies and free energies of floppy molecules are rough. All the methods share these terms, and the spin–orbit shift.", "charges_and_bond_orders": "Intrinsic charges and spin populations come from the DFT code's own form of intrinsic atomic orbitals, and bond orders are Wiberg–Mayer indices in similar orbitals.", "spin_orbit_coupling": "Its shift is that of self-consistent two-component PBE0, in a triple-zeta basis with spin–orbit core potentials on heavy atoms. A light degenerate radical has its first-order lowering instead, and a free F, Cl or Br atom has its hydride's shift plus that lowering (an atom's from the DFT code's built-in PBE atom)."}, "check_against_measurements": "On 36 measured main-group bond enthalpies (nearly all to H, halogens or alkyls, and none of them to Ga or In), ωB97M-V is off by a mean of 10 kJ/mol (3.1%), and passes the marks that were set beforehand. Its changes between like molecules are 18% off, and 40 of the 40 clear ones have the right sign. The other methods' mean errors are PBE0-D3(BJ) 4.7% on 39, r²SCAN-D4 5.4% on 39, ωB97M(2) 3.3%, CCSD(T) 3.3% on 38. Cases that the two ωB97M functionals were probably fitted to don't count for those.", "check_of_the_search": "Of 139 random reactions that were searched again, with 2.5 times the effort and other random starts, 0 of 263 species and 2 of 32 saddles came out over 4 kJ/mol lower. The largest fall in a barrier was 41 kJ/mol (13%). The reaction enthalpies moved by a mean of 0.1 kJ/mol (0.04%). That leaves out 1 whose repeat hadn't ended.", "doubts": ["TeCl has a degenerate ground state, whose spin–orbit lowering (about 22 kJ/mol to first order) is treated only roughly, and may be missed in part or wholly. Every method shares that error."], "products_less_reactants": {"enthalpy_at_298_K_kJ_per_mol": {"ωB97M-V": 250.9, "PBE0-D3(BJ)": 247.0, "r²SCAN-D4": 248.2, "ωB97M(2)": 255.8, "CCSD(T)": 256.8}, "agreement": "The 5 values agree on its sign. They span 10 kJ/mol, or 4% of ωB97M-V's.", "its_parts_kJ_per_mol": {"ωB97M-V electronic energy": 288.8, "spin–orbit shift": -25.8, "PBE0-D3(BJ) zero-point energy": -16.7, "heating to 298 K": 4.6}, "PBE0-D3(BJ)_entropy_at_298_K_J_per_mol_K": 95, "ωB97M-V_Gibbs_energy_at_1_bar_kJ_per_mol": {"298 K": 223, "500 K": 203, "700 K": 182}, "D3(BJ)_dispersion's_part_of_PBE0's_value_kJ_per_mol": 1.6}, "the_broken_bond_in_PBE0-D3(BJ)": {"ligand": "H", "distances_Å": {"Te–H": 1.661}, "bond_order": 0.98, "relaxed_force_constant_N_per_m": 269, "ligand's_intrinsic_charge_e": -0.01, "ligand's_Bader_charge_e": -0.21, "electronic_energy_to_part_the_unrelaxed_fragments_kJ_per_mol": 284, "their_relaxation_afterwards_kJ_per_mol": {"the rest": 0, "the ligand": 0}}, "ceilings_on_the_rate": {"method": "A rough ceiling, as no path was searched: the equilibrium constant, times the rate at which the two products would rejoin if every collision of hard spheres 5 Å across did so, and at most kT/h. A barrier to rejoining, a change of spin or the need to line up makes the real rate lower, perhaps by powers of ten. It's the forward rate alone, in the high-pressure limit, so a small molecule at a reactor's pressure can be far slower, and a surface far faster. The rates aren't checked against measurements, and an error of 10 kJ/mol changes one 8-fold at 300 °C. The methods share their entropies, whose error can be tenfold too, and isn't in the spread.", "200 °C": {"log10_of_the_rate_per_s": {"ωB97M-V": -12.1, "PBE0-D3(BJ)": -11.7, "r²SCAN-D4": -11.8, "ωB97M(2)": -12.6, "CCSD(T)": -12.8}, "spread_across_methods_in_powers_of_ten": 1.1, "in_ωB97M-V": {"set_by": "the products' parting", "ΔH_kJ_per_mol": 253, "log10_of_the_prefactor_of_exp(−ΔH/RT)_per_s": 15.8}}, "300 °C": {"log10_of_the_rate_per_s": {"ωB97M-V": -7.3, "PBE0-D3(BJ)": -6.9, "r²SCAN-D4": -7.0, "ωB97M(2)": -7.7, "CCSD(T)": -7.8}, "spread_across_methods_in_powers_of_ten": 0.9, "in_ωB97M-V": {"set_by": "the products' parting", "ΔH_kJ_per_mol": 254, "log10_of_the_prefactor_of_exp(−ΔH/RT)_per_s": 15.9}}, "400 °C": {"log10_of_the_rate_per_s": {"ωB97M-V": -3.9, "PBE0-D3(BJ)": -3.6, "r²SCAN-D4": -3.7, "ωB97M(2)": -4.2, "CCSD(T)": -4.3}, "spread_across_methods_in_powers_of_ten": 0.8, "in_ωB97M-V": {"set_by": "the products' parting", "ΔH_kJ_per_mol": 255, "log10_of_the_prefactor_of_exp(−ΔH/RT)_per_s": 15.9}}}, "species": [{"species": "TeHCl", "name": "chlorohydridotellurium", "formula": "HClTe", "spin": "singlet", "starts_relaxed": {"by the learned potential": 8, "by DFT, until clearly higher": 3}, "in_PBE0-D3(BJ)": {"bonds_to_the_centre": [{"ligand": "H", "count": 1, "distances_Å": {"Te–H": 1.661}, "bond_order": 0.98, "relaxed_force_constant_N_per_m": 269, "ligand's_intrinsic_charge_e": -0.01}, {"ligand": "Cl", "count": 1, "distances_Å": {"Te–Cl": 2.332}, "bond_order": 0.9, "relaxed_force_constant_N_per_m": 238, "ligand's_intrinsic_charge_e": -0.32}], "angles_degrees": {"Cl–Te–H": [94]}, "centre's_charge_e": {"intrinsic": 0.32, "Bader": 0.67}, "dipole_moment_D": 1.75, "highest_filled_level_eV": -6.65, "orbital_gap_eV": 4.06, "zero_point_energy_kJ_per_mol": 19.1, "entropy_at_298_K_J_per_mol_K": 273, "strongest_harmonic_infrared_bands_[cm⁻¹,km/mol]": [[382, 24], [663, 5], [2141, 32]], "atoms_Å": "Te 0.000 0.000 0.000; H 0.041 -1.548 0.601; Cl 2.307 0.294 0.176"}}, {"species": "TeCl", "name": "tellurium monochloride", "formula": "ClTe", "spin": "doublet", "⟨S²⟩_in_ωB97M-V": 0.753, "starts_relaxed": {"by the learned potential": 8, "by DFT, until clearly higher": 1}, "in_PBE0-D3(BJ)": {"bonds_to_the_centre": [{"ligand": "Cl", "count": 1, "distances_Å": {"Te–Cl": 2.31}, "bond_order": 1.04, "relaxed_force_constant_N_per_m": 254, "ligand's_intrinsic_charge_e": -0.27}], "centre's_charge_e": {"intrinsic": 0.27, "Bader": 0.44}, "centre's_intrinsic_spin_population": 0.92, "dipole_moment_D": 1.35, "highest_filled_level_eV": -6.43, "orbital_gap_eV": 2.1, "zero_point_energy_kJ_per_mol": 2.4, "entropy_at_298_K_J_per_mol_K": 253, "strongest_harmonic_infrared_bands_[cm⁻¹,km/mol]": [[394, 27]], "atoms_Å": "Te 0.000 0.000 0.000; Cl -0.025 -2.109 0.943"}}, {"species": "H", "name": "hydrogen atom", "formula": "H", "smiles": "[H]", "spin": "doublet", "⟨S²⟩_in_ωB97M-V": 0.75}], "run_times": ["search over shapes, conformers and spins, with the learned potential OrbMol-v2, 2 runs (2 to 3 atoms): 8 to 11 s each on 4 vCPUs (AMD EPYC).", "PBE0-D3(BJ) relaxations and vibrations, in the DFT code, 3 runs (1 to 3 atoms): 4 to 68 s each on 4 vCPUs (AMD EPYC, Intel Xeon).", "single points in four functionals, with PBE0's charges and bond orders, in the DFT code, 3 runs (1 to 3 atoms): 7 to 46 s each on 4 vCPUs (AMD EPYC, Intel Xeon).", "PBE0 single points without and with spin–orbit coupling, in the DFT code, 3 runs (1 to 3 atoms): 3 to 13 s each on 4 vCPUs (AMD EPYC).", "CCSD(T) in a triple-zeta basis, and MP2 in a quadruple-zeta one, in the DFT code, 3 runs (1 to 3 atoms): 2 to 16 s each on 4 vCPUs (AMD EPYC).", "PBE0-D3(BJ) single points of the two unrelaxed fragments, in the DFT code (2 atoms): 8 s on 4 vCPUs (AMD EPYC)."]}